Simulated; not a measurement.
{"formula": "YMn2PaO8", "space_group": "C2", "property": "relaxed structure and formation energy", "method": {"name": "r²SCAN+U (U = 1.7 eV on Mn)", "program": "dft", "known_error": "On oxides and halides with a U in our tests, it missed measured formation enthalpies by 0.03 eV per atom and volumes by 1% on average."}, "notes": ["A learned potential took the relaxation's first steps, and DFT finished it. No distortion of lower symmetry was looked for, except any that an order of spins or orbitals brings, so the crystal may be unstable against one.", "The values with spin–orbit coupling rest on a further run, with no atom moved and the spins started along c. All the others leave it out. With Pa to Cm we haven't tested the coupling's effect on the formation energy against measurement, and it can differ much between functionals and between programs.", "The hull is built from a list of measured and predicted phases of these elements, in the same method. Most of those were relaxed by a learned potential and then loosely by DFT, which in a few left the potential's cell as it was.", "The energies of the metals with a U, and of O₂, F₂ and Cl₂, each have a shift that is fitted to measured formation enthalpies.", "A label such as Mn1 counts that element's sites, in the structure's order.", "Our list of phases has no other structure of this formula, so none was compared.", "Few compounds of Pa have been made, so a missing competing phase is likelier than usual.", "Protactinium has no stable isotope, so this crystal is radioactive.", "In our tests on oxides, the gap in r²SCAN with a U missed measured ones by 0.5 eV on average, and was about as often too wide as too narrow.", "r²SCAN+U can choose the wrong magnetic order, or give one to a crystal that really has none."], "caution": "Some of these results are doubtful; see the notes after them.", "values": {"formation_energy_eV_per_atom": -2.885, "energy_above_hull_meV_per_atom": 92, "band_gap_eV": 1.74, "gap_is_direct": false, "least_direct_gap_eV": 1.83, "density_g_per_cm3": 6.8, "volume_Å3_per_atom": 11.35, "magnetic_order": "ferromagnetic", "kind_of_order_is_decided_in_this_method": true, "net_moment_μB_per_formula_unit": 6.0, "formation_energy_with_spin_orbit_eV_per_atom": -2.893, "band_gap_with_spin_orbit_eV": 1.7, "dimensions_of_bonding": 3, "is_polar": true, "nearest_neighbours_Å": {"Mn–O": 1.86, "Pa–O": 2.1, "Y–O": 2.21}, "neighbours": {"Y": "8 O at 2.21 to 2.49 Å", "Mn1 and Mn2": "6 O at 1.86 to 2.01 Å [MnO₆ octahedron, angles 81 to 110°]", "Pa": "8 O at 2.10 to 2.64 Å", "O1 and O2": "1 Mn at 1.86 to 1.87 Å, 1 Pa at 2.10 to 2.21 Å and 1 Y at 2.21 to 2.41 Å", "O3 and O4": "2 Mn at 1.90 to 2.01 Å (97 to 98° apart), 1 Y at 2.31 to 2.49 Å and 1 Pa at 2.38 to 2.64 Å"}, "shortest_distances_of_other_pairs_Å": {"Mn–Mn": 2.92, "Y–Mn": 3.32, "Mn–Pa": 3.37, "Y–Pa": 3.53}, "lowest_mixture_of_other_formulas": [{"formula": "MnO2", "space_group": "P4_2/mnm", "share_of_atoms": 0.5, "formation_energy_eV_per_atom": -1.836, "structure_is_from": "the Materials Project"}, {"formula": "YPaO4", "space_group": "I4_1/amd", "share_of_atoms": 0.5, "formation_energy_eV_per_atom": -4.118, "structure_is_from": "the Materials Project"}], "energy_above_that_mixture_meV_per_atom": 92}, "structure": {"cell": {"a": 6.54, "b": 10.699, "c": 4.849, "beta": 126.61}, "sites": [["Y", "2a", 0, 0, 0], ["Mn", "2a", 0, 0.5551, 0], ["Mn", "2b", 0, 0.7074, 0.5], ["Pa", "2b", 0, 0.2841, 0.5], ["O", "4c", 0.1425, 0.4296, 0.8984], ["O", "4c", 0.155, 0.8327, 0.413], ["O", "4c", 0.2276, 0.5967, 0.4744], ["O", "4c", 0.2318, 0.6705, 0.9787]], "relaxed_in": "r²SCAN+U (U = 1.7 eV on Mn)", "before_relaxation": {"source": "a calculated one from the Alexandria database", "space_group": "I-4", "cell": {"a": 5.153, "c": 11.229}, "sites": [["Y", "2a", 0, 0, 0], ["Mn", "2b", 0, 0, 0.5], ["Mn", "2c", 0, 0.5, 0.25], ["Pa", "2d", 0, 0.5, 0.75], ["O", "8g", 0.1654, 0.2394, 0.579], ["O", "8g", 0.1757, 0.7899, 0.1754]]}}, "notes_on_the_results": {"notes": ["The crystal's relaxation moved far from the starting structure.", "The crystal's relaxation began in space group I-4 with 12 atoms in the primitive cell, and didn't keep that symmetry.", "Through its 8 O, Y shares edges with 4 Mn and 4 Pa, and corners with 4 Mn. Through its 6 O, each Mn shares edges with 2 Y, 2 Mn and 2 Pa, and corners with 2 Y and 2 Pa. Through its 8 O, Pa shares edges with 4 Y and 4 Mn, and corners with 4 Mn.", "The formation energy is relative to hcp Y (ferromagnetic in r²SCAN, unlike the real metal; the moments lower that metal by about 40 meV per Y atom), Mn's fitted energy, tetragonal Pa and O₂'s fitted energy.", "The gap depends on the magnetic order: on the k-points of the final runs in r²SCAN+U, an order with opposed spins at +1.6 meV per Mn has a gap about 0.4 eV wider than the given order's.", "Occupations of the d shells' natural orbitals, out of 1 for each spin, with U = 1.7 eV on Mn: Mn1, majority 0.99 × 3, 0.50, 0.48 and minority 0.31 × 2, 0.14, 0.12 × 2; Mn2, majority 0.99 × 3, 0.50, 0.48 and minority 0.32, 0.31, 0.13 × 2, 0.12.", "The band gap is indirect, from Γ to a point near k = (0.03, 0.98, 0.33). Both edges of the gap belong to the majority spin. The least direct gap within one spin lies at a point near k = (0.05, 1, 0.32). Here k is in the reciprocal axes of the conventional cell."]}, "run_times": {"relaxation_and_ground_state": ["The learned potential PET-OMat, first guess at the structure, which DFT may not use (12 atoms): 8 s on 4 vCPUs (Intel Xeon).", "r²SCAN+U single point, 16 runs (12 atoms): from 13 s (75 k-points, light settings) to 73 s (80 k-points, spin-polarised) on 4 vCPUs, summing to 7.8 min.", "r²SCAN+U single point, 22 runs (spin-polarised): from 20 s (24 atoms, 40 k-points, light settings) to 4.5 min (48 atoms, 96 k-points) on 16 vCPUs, summing to 27 min.", "r²SCAN+U search for the lowest filling of the orbitals, 2 runs (12 atoms, spin-polarised, light settings): 11 s (16 k-points) and 21 s (18 k-points) on 4 vCPUs (AMD EPYC).", "r²SCAN+U relaxation, 7 runs (spin-polarised): from 36 s (12 atoms, 75 k-points, 5 steps) to 29 min (24 atoms, 40 k-points, 35 steps) on 16 vCPUs (Intel Xeon), summing to 52 min.", "r²SCAN+U single point with band energies, 3 runs (12 atoms, 384 k-points, spin-polarised): from 40 s (bands at 34 k-points) to 1.8 min (bands at 165 k-points) on 16 vCPUs (Intel Xeon), summing to 3.5 min.", "r²SCAN+U single point with band energies (12 atoms, 45 k-points, bands at 19 k-points, spin-polarised): 26 s on 4 vCPUs (AMD EPYC).", "r²SCAN+U+SOC single point with band energies (12 atoms, 45 k-points, bands at 19 k-points): 78 s on 16 vCPUs (Intel Xeon).", "Together these used 23 vCPU-hours."]}}